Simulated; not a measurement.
{"material": "amorphous SiO₂/largely crystalline HfO₂ with an oxide layer of 50% Dy and 50% Hg", "family": "dipole layers between amorphous silica and largely crystalline hafnia", "design": {"dopant": "Hg", "codopant": "Dy", "share": 50}, "added_cations_1e14_per_cm2": {"Dy": 3.63, "Hg": 3.63}, "method": "Learned potentials made this structure. NEP89 quenched the two films, and PET-MAD relaxed them, and then, with every mass set to 25 u, melted the middle of the stack at 5000 K, held it at 3200 K for 4.5 ps, cooled it to 1400 K in 9 ps and then to 100 K, and relaxed it. r²SCAN in our DFT code at 500 eV (PAW, Γ point, dipole correction) then relaxed it for up to 12 steps, towards 0.12 eV/Å. Atoms tagged 0 stayed where the potentials put them, and those tagged 2 moved as one body. The undoped stacks' and crystalline oxides' values were calculated beforehand in our DFT code, with the same PAW files. A threshold shift is the vacuum step of a blank, which is the same stack with a layer of HfO₂, less this stack's. The learned potential is poor for open 4f shells, so it melted Y in place of Dy, and only the DFT relaxation tells the two apart. There Dy is trivalent, with its 4f electrons held in the core, so their levels are left out of the gap.", "check_against_measurements": "This method missed its check: for six elements, differences between mean shifts were 0.32 V off, where 0.25 was allowed and predicting no change gives 0.44. That supports a large change's direction, and not its size. The other quantities are unchecked. Measured with Dy alone, in other stacks: about −0.25 V from a 1 nm cap, of which an unknown share reached the interface (Van Elshocht et al., Journal of Vacuum Science and Technology B 27, 209, 2009). No measured shift was compared for Hg.", "limits": "There is no silicon channel, gate metal or fixed charge, and the layer was put at the interface by hand. The potentials have no explicit long-range electrostatics. PET-MAD's energies favour large dipoles more than r²SCAN's do, so it probably exaggerates differences between layers. The slab's free faces can set its gap. The melt's height is fixed by an assumed volume for each oxide, which the added thickness mostly repeats.", "note": "This is one small glass. Its step scatters from glass to glass by 0.6 to 1.2 V, depending on the layer, so only the mean of many is a prediction. A state's shares are as our DFT code divides it among the atoms, and another division would give other shares.", "caution": "Some of these results are doubtful; see the notes after them.", "zero_of_the_shifts": "The blank only adds HfO₂ to HfO₂, which should shift nothing, yet its vacuum step lies 0.26 ± 0.05 V from that of the stack with no layer, for an unknown cause. So the zero of these shifts is unsure by about that much, and those from the blank were mostly more negative than the measured ones.", "left_out_of_the_mean_because": "the gap was under 0.2 eV", "r2SCAN": {"vacuum_step_hafnia_less_silica_eV": -1.499, "slab_gap_eV": 0.055, "highest_filled_state_shares": {"O": 0.95, "Si": 0.03, "Hf": 0.01, "Hg": 0.0, "Dy": 0.01}, "lowest_empty_state_shares": {"O": 0.95, "Si": 0.0, "Hf": 0.04, "Hg": 0.0, "Dy": 0.0}, "threshold_shift_V": 0.16, "largest_force_left_eV_per_angstrom": 0.106, "dopants": {"Dy": {"effective_coordination_number": 5.35, "oxygen_bond_angstrom": 2.279, "share_of_its_oxygens_on_Si": 0.5, "share_of_its_oxygens_on_Hf": 0.55}, "Hg": {"effective_coordination_number": 1.53, "oxygen_bond_angstrom": 2.038, "share_of_its_oxygens_on_Si": 0.5, "share_of_its_oxygens_on_Hf": 0.33}}, "Si_O_Si_bridges": 39, "oxygens_on_one_Si": 18, "O_O_bonds": 0}, "structure_from_the_learned_potentials": {"cell_angstrom": [10.5, 10.5, 30.0], "elements": "O Si O O O O Si O O O Si O O O Si O O Si O Si O Si O O O Si O Si Si O Si Si O O O O Si O O O O O Si O O O O O Si Si Si Si O O O O O O O O Si O O Si Si Si O O Si O Si O Hf O O O Hf Hf Hf O O O Hf Hf O O O Hf Hf O O Hf O O O O Hf O O Hf Hf Hf O O O O O O Hf O Hf O O O O O Hf O Hf Hf O Hf O Hf O O O O O O Hf O Hf O O O O O Hf Hf O O O O O O Hg Dy O Hg Dy Hg Dy Hg O O O O Dy O O O", "tags": "101011110110010110111010100010111101110000100001001010100100000101101100222222211122122112121111122112221122211121212121212121212211221212111211111111111111111111", "positions_angstrom": [[7.446, 10.344, 11.254], [9.276, 6.598, 9.188], [1.582, 0.078, 11.007], [2.996, 5.014, 5.471], [7.251, 2.552, 11.279], [4.863, 8.383, 13.287], [8.602, 8.183, 14.494], [0.983, 2.594, 11.525], [1.563, 6.036, 7.202], [8.7, 6.372, 10.706], [0.407, 1.086, 11.521], [9.256, 2.443, 7.756], [2.486, 1.594, 9.196], [4.96, 6.144, 14.529], [8.118, 1.306, 7.645], [9.536, 1.146, 10.634], [2.835, 4.145, 10.56], [5.619, 5.34, 8.742], [4.12, 1.114, 11.238], [3.004, 0.477, 10.267], [5.31, 0.899, 19.265], [3.418, 9.474, 7.725], [8.653, 9.744, 14.037], [8.483, 7.932, 8.67], [7.764, 1.528, 18.834], [4.455, 5.193, 6.174], [5.246, 6.572, 5.812], [1.819, 4.564, 6.538], [1.402, 4.548, 15.998], [4.248, 5.209, 7.832], [6.264, 2.119, 18.711], [1.28, 3.843, 10.47], [0.585, 5.063, 11.309], [7.759, 4.663, 15.712], [0.328, 7.123, 9.134], [5.442, 5.087, 10.296], [3.36, 6.508, 14.896], [0.087, 0.676, 13.063], [0.644, 3.569, 9.043], [4.739, 2.2, 7.888], [10.146, 8.079, 6.76], [4.772, 8.794, 7.149], [8.284, 6.134, 12.251], [6.522, 4.073, 8.223], [7.016, 1.912, 6.611], [3.622, 9.763, 9.328], [6.17, 6.789, 8.27], [3.237, 7.787, 15.794], [5.922, 2.996, 7.132], [5.887, 7.631, 6.897], [7.898, 1.197, 10.57], [8.675, 8.676, 7.244], [10.038, 0.125, 18.615], [8.685, 10.321, 7.293], [0.675, 4.505, 14.516], [0.257, 4.085, 6.435], [2.465, 3.141, 7.06], [8.341, 1.942, 13.526], [2.119, 8.528, 7.578], [7.323, 1.287, 9.059], [10.026, 3.853, 7.889], [3.101, 0.407, 6.992], [5.366, 3.873, 5.872], [5.894, 7.233, 13.734], [0.922, 7.451, 7.641], [7.539, 3.172, 12.787], [8.418, 4.544, 12.638], [9.201, 5.213, 8.289], [9.327, 0.736, 14.079], [6.089, 3.431, 13.428], [3.167, 1.871, 7.74], [7.318, 8.254, 6.406], [9.79, 2.396, 22.999], [8.435, 9.4, 24.46], [3.184, 5.896, 24.47], [8.434, 5.895, 24.461], [9.802, 5.895, 22.993], [7.133, 4.143, 24.099], [9.802, 9.397, 22.991], [9.597, 5.877, 20.813], [9.342, 2.417, 20.855], [6.683, 7.487, 18.881], [1.888, 7.645, 24.1], [7.139, 7.646, 24.091], [5.878, 2.474, 17.151], [8.376, 0.66, 22.509], [5.985, 2.398, 24.528], [0.317, 5.794, 18.944], [8.214, 7.622, 20.378], [3.126, 4.138, 22.518], [0.959, 3.931, 19.078], [1.88, 0.648, 24.107], [1.386, 7.864, 18.411], [4.545, 9.341, 20.852], [7.071, 5.795, 20.609], [6.719, 6.56, 12.51], [1.711, 4.918, 12.918], [0.732, 2.396, 24.529], [5.655, 4.144, 22.715], [5.415, 5.526, 19.319], [2.64, 3.931, 20.362], [4.55, 5.896, 22.997], [0.406, 4.143, 22.716], [5.994, 5.901, 24.519], [5.025, 9.479, 17.209], [8.89, 4.826, 18.514], [3.138, 7.648, 22.515], [5.654, 0.65, 22.715], [4.538, 2.397, 23.006], [1.295, 9.743, 16.532], [3.329, 0.663, 20.353], [4.31, 6.063, 20.924], [5.995, 9.394, 24.521], [7.333, 9.565, 20.124], [5.665, 7.648, 22.703], [0.612, 5.6, 16.916], [7.133, 0.649, 24.098], [6.415, 3.573, 19.537], [4.549, 9.398, 22.999], [10.369, 8.954, 17.562], [3.176, 2.399, 24.488], [2.783, 7.727, 20.464], [8.377, 4.137, 22.511], [8.308, 4.193, 20.32], [0.743, 5.9, 24.523], [2.047, 9.519, 20.57], [3.184, 9.399, 24.471], [5.86, 5.58, 17.324], [0.406, 0.65, 22.716], [3.125, 0.66, 22.52], [5.609, 9.223, 19.126], [9.254, 8.038, 15.976], [1.881, 4.143, 24.106], [8.426, 2.398, 24.478], [2.876, 0.314, 18.323], [0.417, 7.647, 22.706], [7.04, 7.733, 14.813], [8.39, 7.648, 22.506], [8.816, 0.493, 20.253], [2.942, 8.904, 17.386], [9.613, 9.223, 20.935], [0.742, 9.393, 24.522], [1.538, 3.017, 16.463], [9.32, 7.456, 18.645], [1.757, 5.974, 20.38], [3.248, 3.686, 13.112], [4.514, 0.713, 16.18], [7.906, 6.348, 17.154], [9.093, 7.138, 13.312], [3.331, 2.126, 14.477], [5.607, 4.171, 15.766], [5.787, 9.662, 12.061], [1.112, 1.716, 18.15], [8.879, 3.016, 15.927], [2.977, 5.108, 15.703], [4.001, 7.786, 18.839], [4.149, 2.479, 20.99], [9.674, 1.146, 15.615], [4.679, 3.381, 11.387], [3.843, 4.34, 18.902], [2.525, 6.579, 13.522], [1.841, 1.983, 20.175]]}, "structure_after_r2SCAN": {"cell_angstrom": [10.5, 10.5, 30.0], "elements": "O Si O O O O Si O O O Si O O O Si O O Si O Si O Si O O O Si O Si Si O Si Si O O O O Si O O O O O Si O O O O O Si Si Si Si O O O O O O O O Si O O Si Si Si O O Si O Si O Hf O O O Hf Hf Hf O O O Hf Hf O O O Hf Hf O O Hf O O O O Hf O O Hf Hf Hf O O O O O O Hf O Hf O O O O O Hf O Hf Hf O Hf O Hf O O O O O O Hf O Hf O O O O O Hf Hf O O O O O O Hg Dy O Hg Dy Hg Dy Hg O O O O Dy O O O", "tags": "101011110110010110111010100010111101110000100001001010100100000101101100222222211122122112121111122112221122211121212121212121212211221212111211111111111111111111", "positions_angstrom": [[7.431, 10.238, 11.177], [9.276, 6.598, 9.188], [1.608, 0.015, 10.989], [2.996, 5.014, 5.471], [7.325, 2.449, 11.302], [4.998, 8.242, 13.392], [8.72, 8.021, 14.509], [0.926, 2.5, 11.523], [1.563, 6.036, 7.202], [8.732, 6.314, 10.7], [0.405, 0.969, 11.51], [9.256, 2.443, 7.756], [2.486, 1.594, 9.196], [5.114, 5.938, 14.532], [8.118, 1.306, 7.645], [9.548, 1.004, 10.607], [2.768, 4.066, 10.762], [5.619, 5.34, 8.742], [4.112, 1.104, 11.246], [3.01, 0.464, 10.259], [5.325, 0.527, 19.221], [3.418, 9.474, 7.725], [8.734, 9.609, 14.146], [8.483, 7.932, 8.67], [7.731, 1.03, 18.685], [4.455, 5.193, 6.174], [5.246, 6.572, 5.812], [1.819, 4.564, 6.538], [1.693, 4.104, 15.943], [4.248, 5.209, 7.832], [6.267, 1.717, 18.557], [1.205, 3.785, 10.501], [0.541, 4.96, 11.405], [7.726, 4.43, 15.635], [0.328, 7.123, 9.134], [5.412, 5.079, 10.292], [3.5, 6.208, 14.846], [0.123, 0.522, 13.046], [0.644, 3.569, 9.043], [4.739, 2.2, 7.888], [10.146, 8.079, 6.76], [4.772, 8.794, 7.149], [8.39, 6.01, 12.246], [6.522, 4.073, 8.223], [7.016, 1.912, 6.611], [3.622, 9.763, 9.328], [6.17, 6.789, 8.27], [3.262, 7.493, 15.72], [5.922, 2.996, 7.132], [5.887, 7.631, 6.897], [7.918, 1.105, 10.549], [8.675, 8.676, 7.244], [10.055, -0.233, 18.56], [8.685, 10.321, 7.293], [0.916, 4.084, 14.504], [0.257, 4.085, 6.435], [2.465, 3.141, 7.06], [8.407, 1.791, 13.561], [2.119, 8.528, 7.578], [7.323, 1.287, 9.059], [10.026, 3.853, 7.889], [3.101, 0.407, 6.992], [5.366, 3.873, 5.872], [6.021, 7.056, 13.771], [0.922, 7.451, 7.641], [7.633, 3.039, 12.813], [8.491, 4.42, 12.643], [9.201, 5.213, 8.289], [9.423, 0.608, 14.122], [6.17, 3.275, 13.428], [3.167, 1.871, 7.74], [7.318, 8.254, 6.406], [9.79, 2.01, 22.904], [8.436, 9.014, 24.365], [3.185, 5.51, 24.375], [8.435, 5.509, 24.366], [9.803, 5.509, 22.898], [7.134, 3.757, 24.004], [9.803, 9.011, 22.896], [9.597, 5.473, 20.724], [9.313, 2.034, 20.746], [6.741, 7.148, 18.792], [1.888, 7.259, 24.004], [7.14, 7.26, 23.996], [5.869, 2.1, 17.033], [8.377, 0.274, 22.414], [5.986, 2.012, 24.432], [0.305, 5.353, 18.811], [8.23, 7.198, 20.296], [3.127, 3.752, 22.423], [0.906, 3.437, 18.999], [1.881, 0.262, 24.012], [1.461, 7.511, 18.415], [4.48, 8.993, 20.758], [7.07, 5.399, 20.509], [6.825, 6.441, 12.517], [1.873, 4.604, 12.867], [0.733, 2.01, 24.434], [5.656, 3.757, 22.62], [5.44, 5.085, 19.226], [2.596, 3.515, 20.278], [4.551, 5.51, 22.902], [0.407, 3.757, 22.621], [5.995, 5.515, 24.424], [5.116, 9.101, 17.134], [8.893, 4.463, 18.393], [3.139, 7.262, 22.42], [5.655, 0.264, 22.62], [4.539, 2.011, 22.911], [1.317, 9.465, 16.571], [3.374, 0.307, 20.247], [4.304, 5.723, 20.803], [5.996, 9.008, 24.426], [7.321, 9.158, 20.184], [5.666, 7.262, 22.608], [0.862, 5.116, 16.897], [7.134, 0.263, 24.003], [6.457, 3.149, 19.424], [4.55, 9.012, 22.904], [10.42, 8.587, 17.588], [3.177, 2.013, 24.392], [2.802, 7.211, 20.354], [8.378, 3.751, 22.416], [8.328, 3.807, 20.227], [0.744, 5.513, 24.428], [2.104, 9.101, 20.601], [3.184, 9.013, 24.376], [5.847, 5.231, 17.284], [0.407, 0.264, 22.621], [3.126, 0.274, 22.425], [5.652, 8.848, 19.048], [9.378, 7.771, 15.97], [1.882, 3.757, 24.011], [8.427, 2.012, 24.383], [2.95, -0.114, 18.3], [0.418, 7.261, 22.611], [7.168, 7.531, 14.864], [8.39, 7.262, 22.41], [8.795, 0.137, 20.147], [2.99, 8.548, 17.337], [9.671, 8.836, 20.797], [0.743, 9.007, 24.427], [1.961, 2.615, 16.434], [9.366, 7.035, 18.564], [1.747, 5.506, 20.262], [3.476, 3.439, 13.157], [4.782, 0.02, 15.683], [7.859, 6.089, 17.038], [9.202, 7.018, 13.302], [3.778, 1.536, 13.946], [5.576, 3.813, 15.677], [5.935, 9.463, 12.134], [1.217, 1.217, 17.873], [8.959, 2.884, 15.948], [3.212, 4.802, 15.672], [4.048, 7.442, 18.773], [4.132, 2.113, 20.872], [9.857, 1.057, 15.63], [4.771, 3.314, 11.366], [3.836, 3.914, 18.857], [2.678, 6.263, 13.475], [1.829, 1.578, 20.034]]}, "notes_on_the_results": {"known_limit": "Where our DFT code holds a lanthanide's 4f shell in the core, it uses pslibrary's PAW files with an added f projector. That projector was set by agreement with VASP, so a repeat in VASP isn't wholly independent. "}, "run_times": ["melt and quench of 2 cells with the learned potential PET-MAD, 64 runs (162 atoms): 2,277 to 5,205 s each on 4 vCPUs (AMD EPYC, Intel Xeon).", "r²SCAN relaxation in our DFT code, 122 runs (162 atoms): 187 to 1,549 s each on 16 vCPUs (AMD EPYC, Intel Xeon).", "HSE06 single point in our DFT code, 3 runs (162 atoms): 560 to 1,473 s each on 16 vCPUs (AMD EPYC, Intel Xeon)."]}